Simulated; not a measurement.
{"formula": "AlVTe2O8", "space_group": "P2_1/c", "property": "the paramagnet's gap, local moments and mass enhancement, from its d electrons' repulsion", "method": {"name": "DFT+DMFT, starting from the crystal as relaxed in r²SCAN+rVV10", "program": "w2dynamics 1.1.5; Quantum ESPRESSO 7.5; TRIQS 4.0.2", "settings": {"double_counting": "following", "kelvin": 600, "anion_u": true}, "run_in": "r²SCAN+DMFT at 600 K", "by_quantity": ["band gap: r²SCAN+DMFT at 600 K, paramagnetic"], "in_general": "Dynamical mean-field theory solves open d shells' density–density repulsion by quantum Monte Carlo, without magnetic order, spin–orbit coupling or correlations between atoms. It starts from DFT, with a fixed U lowering anions' p levels. U is from linear response (±0.5 eV), and J 70% of the atom's. Gaps are mostly within 1 eV of measurement (Fe₂O₃'s is nearly doubled), γ within about threefold. Some Mott insulators stay metallic. Its bands are r²SCAN's, or PBEsol's if that loop fails, lets a d count run away or loses a high spin. In our tests its gaps on r²SCAN's and PBEsol's bands differed by up to about 0.8 eV, either way. On r²SCAN's its γ was lower in 9 of 10 metals, typically by 15%, and so further below measurement in 8. On r²SCAN's bands over a third of the high-spin oxides of Mn, Fe and Co didn't settle, and so got no values. On PBEsol's, the fluoride MnF₂'s gap is 2 to 4 eV too narrow. Quantum ESPRESSO gives the bands and U. TRIQS gives the orbitals and lattice sums, and w2dynamics the Monte Carlo, which TRIQS repeats. Our own scripts run the loop, fit the self-energy, and derive gaps, masses and γ.", "caveats": ["A broad band may give none, though it holds many states. The gap is found from a self-energy that is continued from imaginary frequencies, so gaps that differ by under about 0.4 eV may differ only by noise.", "Hund's coupling, the double counting and the use of a U on anions were chosen here to suit measured gaps, masses and heat capacities, perhaps including this crystal's."]}, "values": {"paramagnet's_state_by_DMFT_(insulator_semimetal_bad_metal_damped_metal_or_Fermi_liquid)": "insulator", "paramagnet's_gap_by_DMFT_in_eV": 3.1, "magnetic_ions'_share_of_the_states_at_the_poorer_edge_of_the_gap_by_DMFT_taken_as_0_if_there_is_no_gap_or_a_wide_band_sets_it_in_%": 0, "mass_enhancement_by_DMFT": null, "electronic_heat_capacity_coefficient_γ_by_DMFT_per_formula_unit_in_mJ/(mol_K²)": null, "paramagnet's_largest_lasting_local_moment_along_one_axis_by_DMFT_in_μB": 0, "largest_instantaneous_local_moment_along_one_axis_by_DMFT_in_μB": 1.46}, "structure": {"cell": {"a": 7.846, "b": 4.8, "c": 17.574, "beta": 113.23}, "sites": [["Al", "4e", 0.011, 0.2498, 0.1758], ["V", "4e", 0.2766, 0.2272, 0.4288], ["Te", "4e", 0.205, 0.6723, 0.0675], ["Te", "4e", 0.3339, 0.7373, 0.7796], ["O", "4e", 0.0332, 0.0798, 0.5796], ["O", "4e", 0.0989, 0.0449, 0.9008], ["O", "4e", 0.0991, 0.5689, 0.2501], ["O", "4e", 0.2226, 0.5675, 0.8624], ["O", "4e", 0.2342, 0.0769, 0.2148], ["O", "4e", 0.3335, 0.1094, 0.5336], ["O", "4e", 0.3738, 0.6116, 0.1795], ["O", "4e", 0.4522, 0.1234, 0.9196]], "relaxed_in": "r²SCAN+rVV10", "starting_structure": "a measured one from the Crystallography Open Database"}, "notes_on_the_results": {"notes": ["DFT+DMFT of the paramagnet at 600 K, by w2dynamics and TRIQS on Quantum ESPRESSO's r²SCAN bands without spin (with a GGA's pseudopotentials). A fixed U, from linear response in other compounds, acts on the p shells: 8 eV on O and 2 eV on Te. The d shells have U from linear response in PBEsol and J at 70% of the free atom's: 5.4 and 0.64 eV for V.", "The paramagnet is an insulator, with a gap of 3.1 eV, where the bands have a gap of 3.0 eV. In their nearest 0.5 eV, the main bodies of states are 2% V d on the filled side and 74% V d on the empty one.", "V's d shell holds 2.57 electrons with its share of the bonds (2.78 in the bands), and that number fluctuates by ±1.03. Electrons in each orbital, lowest level first: e 0.43; e 0.47; t₂ 0.52; t₂ 0.55; t₂ 0.59.", "V's moment is 1.46 μB at any instant, as a root mean square along one axis, and 0.00 μB of that lasts rather than being screened. Its d states peak at about −4.6, +1.9 and +3.0 eV from the middle of the gap. Peaks that lie over 1 eV away are rough, and may merge. A broad band may give none, though it holds many states. The gap is found from a self-energy that is continued from imaginary frequencies, so gaps that differ by under about 0.4 eV may differ only by noise."]}, "run_times": {"this_calculation": ["Quantum ESPRESSO, DFPT@PBEsol linear-response Hubbard U with its ground state (48 atoms, 1 perturbed atom, coarse k- and q-meshes): 35 min on 16 vCPUs (AMD EPYC)."]}}